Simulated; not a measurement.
{"subject": "Segregation of S in place of Ir to the Σ3 (111)[1-10] symmetric tilt boundary of IrAl (CsCl type)", "series": ["Guests in place of Ir at the Σ3 (111)[1-10] symmetric tilt boundary of IrAl (CsCl type), in which the guest changes", "S in place of Ir at the grain boundaries of IrAl (CsCl type), in which the boundary changes"], "method": "Plane-wave PAW r²SCAN, at a cutoff of 570 eV, with no spin–orbit coupling, zero-point energy or entropy. The periodic cell has 128 sites and one guest for every 0.62 nm² of the boundary, 8.5 Å from its images. Its size is fixed, and its second boundary, whose atoms are held, is 14.5 Å away. The learned potential PET-MAD proposed forms at the boundary from 24 starts. r²SCAN relaxed 2 of those forms, mostly the likeliest to be lowest. The perfect crystal, in a cell of 128 sites, was searched likewise. Throughout, the perfect crystal included, the guest replaces one Ir atom. It may prefer another sort of site, which isn't compared here. A guest beside a vacancy wasn't tried, and a large one may lie lower there. Relaxations ran to 0.015 eV/Å, looser than the program's default, on 6 k-points with a Gaussian smearing of 0.25 eV. Each energy is a single point on 32 k-points, at a smearing of 0.15 eV, with a search for lower electronic states, extrapolated to no smearing. In those the program solves a few k-points and interpolates to the rest, which isn't its default, and the search's trials take a coarser mesh. The other cells' meshes are about as dense. The other methods are such single points on r²SCAN's lowest structures, scaled to their own volume of IrAl: PBEsol (330 eV, lengths × 0.9984) and RPBE (330 eV, lengths × 1.0128). Neighbours are an element's atoms up to 1.25 times as far as its nearest. A segregation energy is a form's energy less that of the guest's lowest form in the perfect crystal, so a negative one means that the boundary binds it. The perfect crystal's lowest form was also relaxed in r²SCAN in a cell of 432 sites. That changes its lowest energy by -0.23 eV in r²SCAN, and the segregation energies count from there. PBEsol and RPBE take r²SCAN's change. Whether the guest would dissolve or precipitate isn't tested.", "known_errors": "In our tests on 6 cases in conducting compounds, twice the area moved the lowest segregation energy by 0.03 eV on average (3% of the mean size, and at most 0.05 eV), and the change in the work of separation by 0.02 eV on average (2% of the mean size, and at most 0.03 eV). Harder searches on other potentials found a form over 0.05 eV lower, in the bulk or at the boundary, in 1 of 20 random cases, and on the faces in 1 of 20. The wider cells were of NiAl, RuAl and TiN, the searches were in those, ZrN and TaN, and neither had a silicide or an antisite. Perfect IrAl is barely stable against vacancies, and in r²SCAN slightly unstable. ", "lab_check": "Too few measurements could be compared to pass or fail our segregation energies in conducting compounds. Against the only one, a loosely measured free energy in NiAl, r²SCAN bound the guest too strongly, by 438% of the measured size.", "clean_boundary": {"method": "r²SCAN", "crystal": "CsCl type", "sigma": 3, "disorientation_deg": 60.0, "energy_J_m2": 1.556, "excess_volume_A": 0.63, "work_of_separation_J_m2": 3.53, "roomiest_hole_radius_A": 2.11, "roomiest_hole_radius_in_the_bulk_A": 1.67, "repeat_in_coincidence_cells": 1, "found_by": "A search of 949 trials on interatomic potentials, ranked by the learned PET-MAD, varied the grains' slide, the boundary's number of atoms and its repeat, at the crystal's composition. r²SCAN relaxed the lowest candidates, and this is the lowest of those that ended soundly, or the simplest that ties with it."}, "in_the_perfect_crystal": [{"form": "in place of Ir", "r²SCAN": {"site_without_the_guest": {"neighbours": "8 Al at a mean 2.59 Å and 6 Ir at a mean 2.99 Å", "Voronoi_volume_A3": 13.4}, "guest_off_that_site_A": 0.62, "guest_to_neighbours_A": {"Al": [2.34, 2.35, 2.36, 2.36, 2.9, 2.91, 2.91, 2.92], "Ir": [2.46]}, "guest_Voronoi_volume_A3": 13.2, "largest_move_of_the_host_A": 0.08, "guest_Bader_charge_e": -1.55}}], "at_the_boundary": [{"form": "in place of Ir, 0.7 Å from the plane (the roomiest site)", "such_places_per_nm2": 12.88, "r²SCAN": {"site_without_the_guest": {"neighbours": "7 Al at a mean 2.62 Å and 4 Ir at a mean 2.87 Å", "Voronoi_volume_A3": 14.3}, "guest_off_that_site_A": 1.06, "guest_to_neighbours_A": {"Al": [2.26, 2.48, 2.48], "Ir": [2.29, 2.85]}, "guest_Voronoi_volume_A3": 16.3, "largest_move_of_the_host_A": 0.58, "guest_Bader_charge_e": -1.35, "segregation_energy_eV": -2.34}}, {"form": "in place of Ir, 1.6 Å from the plane (the tightest site)", "such_places_per_nm2": 12.88, "r²SCAN": {"site_without_the_guest": {"neighbours": "8 Al at a mean 2.65 Å and 6 Ir at a mean 2.97 Å", "Voronoi_volume_A3": 13.9}, "guest_off_that_site_A": 1.32, "guest_to_neighbours_A": {"Al": [2.2, 2.54, 2.54, 2.55], "Ir": [2.57, 2.57, 2.57]}, "guest_Voronoi_volume_A3": 14.6, "largest_move_of_the_host_A": 0.55, "guest_Bader_charge_e": -1.31, "segregation_energy_eV": -1.13}}], "lowest_form": {"segregation_energy_eV": {"r²SCAN": -2.34, "PBEsol": -2.01, "RPBE": -1.99}, "agreement": "The methods agree on the sign. In r²SCAN, PBEsol and RPBE the boundary binds the guest. They span 0.35 eV, or 15% of the largest."}, "cohesion": {"method": "The cell is parted at the weakest cut that was found for the clean boundary (others may be as weak) by 13 Å of vacuum, with a dipole correction, and relaxed. The change in the work of separation is the guest's energy on the faces less that in its lowest form at the boundary (Rice and Wang's measure), so a positive one strengthens it and a negative one embrittles it. This is ideal brittle parting, with no plasticity, and it matters only as far as the guest gathers there. r²SCAN relaxed 3 of the potential's forms on the faces.", "lab_check": "Too few measurements could be compared to pass or fail our changes to cohesion in conducting compounds. r²SCAN had the right sign for 0 of 2 guests that mechanical tests find to strengthen NiAl's boundaries, or for 2 of 2 with the guest left where the cut finds it. No other compound was checked.", "doubts": ["Some of these results are doubtful; see the notes after them."], "with_the_guest_in_its_lowest_form_on_or_just_under_either_face": {"form": "1.3 Å beyond the outermost plane of a face that ends in Ir, with one Ir site left empty 4.0 Å away", "r²SCAN": {"site_without_the_guest": {"neighbours": "4 Al at a mean 2.48 Å and 3 Ir at a mean 2.90 Å"}, "guest_off_that_site_A": 4.0, "guest_to_neighbours_A": {"Ir": [2.32, 2.32], "Al": [2.36]}, "largest_move_of_the_host_A": 0.22, "guest_Bader_charge_e": -0.63, "change_in_work_function_eV": 0.13, "segregation_energy_eV": -6.11}, "change_in_work_of_separation_eV_per_guest": {"r²SCAN": -3.77, "PBEsol": -3.7, "RPBE": -3.36}, "at_this_coverage": {"r²SCAN": {"J_m2": -0.97, "percent_of_the_clean_work": -27.6}}, "agreement": "The methods agree on the sign. In r²SCAN, PBEsol and RPBE it lowers the work of separation of the boundary. They span 0.41 eV, or 11% of the largest."}, "with_the_guest_left_where_that_cut_finds_it": "the same form", "notes_on_the_results": {"doubts": ["So its faces are metastable, and the value of a guest that disturbs them is unsure by up to about 0.3 eV."]}}, "structure": {"about": "The lowest form at the boundary, relaxed in r²SCAN, in Å, from the guest outwards. The boundary is normal to z.", "cell": [[8.467, 0.0, 0.0], [4.234, 7.333, 0.0], [0.0, 0.0, 28.918]], "atoms": "S 0.00 0.00 0.00; Al -1.85 -1.07 0.74; Ir 0.96 0.56 2.00; Al 0.74 -2.01 -1.26; Al -1.37 1.64 -1.26; Ir -1.44 -0.83 -2.31; Al 0.74 0.43 -2.97; Al 3.05 -0.83 0.81; Al 0.81 3.05 0.81; Al 0.80 -1.94 2.69; Al -1.28 1.67 2.69; Al 2.80 1.62 -1.30; Ir -1.41 -3.28 -0.61; Ir -3.55 0.42 -0.61; Ir 2.84 -0.79 -2.25; Ir 0.74 2.85 -2.25; Ir -1.31 -0.75 3.70; Ir -1.29 -3.19 2.04; Ir -3.41 0.47 2.04; Al -3.53 -2.04 -1.31; Al 2.98 1.72 2.69; Ir 0.74 -2.00 -3.94; Ir -1.37 1.64 -3.94; Al 0.80 0.46 4.50; Al -1.38 -3.26 -3.10; Al -3.51 0.44 -3.10; Ir 2.93 -0.75 3.71; Ir 0.81 2.92 3.71; Al -3.45 -1.99 2.79; Al -1.37 -0.79 -4.80; Ir 2.85 1.64 -3.96; Al 2.85 -0.80 -4.78; Al 0.74 2.87 -4.78; Al -1.30 -3.20 4.53; Al -3.42 0.47 4.53; Ir -3.50 -2.02 -4.01; Ir 0.75 0.43 -5.66; Al 4.98 2.87 0.70; Ir 0.80 -1.97 5.39; Ir -1.31 1.68 5.39; Ir 4.96 2.86 -2.25; Ir 2.92 1.68 5.39; Al -1.32 -0.76 6.22; Ir -5.63 -3.25 -0.57; Ir -1.36 -3.24 -5.68; Ir -3.49 0.44 -5.68; Ir -3.43 -1.98 5.42; Ir -5.55 -3.20 2.03; Al 0.75 -2.01 -6.51; Al -1.37 1.65 -6.51; Ir 5.05 2.92 3.70; Al 2.92 -0.76 6.23; Al 0.80 2.90 6.23; Ir 0.80 0.46 7.11; Al -5.62 -3.24 -3.07; Al 2.86 1.65 -6.52; Al 4.98 2.88 -4.77; Ir -1.36 -0.79 -7.38; Al -3.48 -2.01 -6.54; Al -5.54 -3.20 4.52; Ir -1.32 -3.21 7.11; Ir -3.44 0.46 7.11; Ir 2.87 -0.79 -7.37; Ir 0.75 2.88 -7.37; Al 0.79 -1.99 7.96; Al -1.32 1.68 7.96; Al 0.76 0.44 -8.25; Al 5.03 2.91 6.22; Ir -5.61 -3.24 -5.67; Al 2.91 1.68 7.96; Al -3.44 -1.99 7.97; Ir -1.33 -0.77 8.81; Al -3.48 0.44 -8.26; Al -1.36 -3.23 -8.26; Ir 2.91 -0.77 8.81; Ir 0.79 2.90 8.81; Ir 0.76 -2.00 -9.08; Ir -1.36 1.66 -9.08; Ir 4.99 2.88 -7.38; Ir -5.56 -3.21 7.11; Ir 2.87 1.66 -9.09; Al 0.79 0.45 9.69; Ir -3.48 -2.01 -9.09; Al -1.35 -0.78 -9.96; Al -1.33 -3.21 9.70; Al -3.45 0.45 9.70; Al 2.88 -0.78 -9.96; Al 0.76 2.88 -9.96; Al -5.60 -3.23 -8.26; Ir 5.02 2.90 8.81; Ir 0.78 -1.99 10.52; Ir -1.33 1.67 10.52; Ir 0.76 0.44 -10.77; Ir 2.90 1.67 10.52; Ir -3.45 -1.99 10.53; Ir -3.47 0.44 -10.77; Ir -1.35 -3.23 -10.78; Al -1.34 -0.77 11.40; Al 5.00 2.88 -9.96; Al -5.57 -3.21 9.70; Al 2.90 -0.77 11.40; Al 0.78 2.89 11.40; Al 0.77 -2.00 -11.78; Al -1.35 1.67 -11.78; Al 2.89 1.67 -11.78; Ir 0.78 0.45 12.21; Al -3.46 -2.00 -11.78; Ir -1.35 -0.78 -12.45; Ir -5.59 -3.23 -10.78; Ir -3.46 0.45 12.21; Ir -1.34 -3.22 12.22; Al 5.01 2.89 11.40; Ir 0.77 2.89 -12.45; Ir 2.89 -0.78 -12.45; Al 0.77 -2.00 13.22; Al -1.35 1.67 13.22; Al 2.89 1.67 13.22; Ir 5.00 2.89 -12.45; Al 0.77 0.44 -13.74; Ir -5.58 -3.22 12.22; Al -3.46 -2.00 13.22; Ir -1.35 -0.78 13.89; Al -3.46 0.44 -13.74; Al -1.35 -3.22 -13.74; Ir 0.77 2.89 13.89; Ir 2.89 -0.78 13.89; Ir 5.00 2.89 13.89; Al -5.58 -3.22 -13.74"}, "run_times": ["relaxations with the learned potential PET-MAD, which propose the guest's sites, 3 runs (128 atoms): 58 to 117 s each on 16 vCPUs (AMD EPYC).", "r²SCAN relaxation, 11 runs (128 atoms): 102 to 810 s each on 8 vCPUs (AMD EPYC, Intel Xeon).", "r²SCAN single point, with a search for lower electronic states, in the DFT code, 3 runs (128 atoms): 34 to 56 s each on one H200.", "r²SCAN single point, with a search for lower electronic states, in the DFT code, 4 runs (128 atoms): 296 to 766 s each on 16 vCPUs (AMD EPYC).", "PBEsol stresses of the perfect crystal, for its lattice, in the DFT code (2 atoms): 8 s on 16 vCPUs (AMD EPYC).", "PBEsol single point, with a search for lower electronic states, in the DFT code, 4 runs (128 atoms): 16 to 31 s each on one H200.", "RPBE stresses of the perfect crystal, for its lattice, in the DFT code (2 atoms): 8 s on 16 vCPUs (AMD EPYC).", "RPBE single point, with a search for lower electronic states, in the DFT code, 4 runs (128 atoms): 22 to 33 s each on one H200.", "PBEsol single point, with a search for lower electronic states, in the DFT code (128 atoms): 222 s on 16 vCPUs (AMD EPYC).", "PBEsol single point, with a search for lower electronic states, in the DFT code (128 atoms): 19 s on one H100.", "RPBE single point, with a search for lower electronic states, in the DFT code (128 atoms): 221 s on 16 vCPUs (AMD EPYC).", "RPBE single point, with a search for lower electronic states, in the DFT code (128 atoms): 17 s on one H100.", "r²SCAN relaxation, 2 runs (128 to 432 atoms): 13 to 26 s each on one H100.", "r²SCAN relaxation (128 atoms): 855 s on 16 vCPUs (AMD EPYC).", "r²SCAN single point, with a search for lower electronic states, in the DFT code, 4 runs (128 to 432 atoms): 36 to 110 s each on one H100."]}